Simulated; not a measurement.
{"series": "surface segregation, as the face changes (dopant: C; its sublattice: anion sites; crystal: AlAs; cover: none)", "what_changes": "the face", "about": "These values are gathered from the members' own records, and the series may have further members that aren't given here. A pair of members is compared in the methods that have both. The methods disagree on it if two put it in opposite orders, each by more than any stated margin, and it's otherwise too close to tell if one is within that margin. Signs are counted likewise. A percentage is null where the mean size is within the margin. Agreement between methods doesn't show that they're right.", "quantities": [{"quantity": "the segregation energy from a deep layer to the lowest site in the outermost layer of the atoms that it replaces, with any cover left in place, in eV", "methods_and_checks": ["Plane-wave PAW DFT on slabs in the DFT code, with no zero-point terms. The structures were relaxed with r²SCAN+rVV10, and any other method is a single point on those. This sort of step missed our check against measurements. Against 6 measured segregation enthalpies on Si(001) and Ge(001), r²SCAN+rVV10 was off by 0.29 eV on average (53% of their mean size), and too low in 4. On the same structures the error was 0.30 eV (53%) in HSE06-D3(BJ), 0.26 eV (47%) in rev-vdW-DF2, 0.28 eV (51%) in RPBE. Of 9 differences over 0.3 eV between those cases, r²SCAN+rVV10 had the right sign in 8, and was off by 0.39 eV (72%) on average. The references are all one laboratory's, from growth that may not have reached equilibrium, and no compound was checked. RPBE has no dispersion term, so can put a state that dispersion binds, as it does a large adsorbed molecule, far too high. The methods' agreement is therefore also counted without it. "], "members": [{"member": "(001)-c(4×4)β", "note": "Its own record lists a doubt. The program warned of one of its states in HSE06-D3(BJ).", "r²SCAN+rVV10": 0.69, "HSE06-D3(BJ)": 0.42, "rev-vdW-DF2": 0.91, "RPBE": 0.78}, {"member": "(110)", "note": "Its own record lists a doubt. The program warned of one of its states in HSE06-D3(BJ).", "r²SCAN+rVV10": -0.05, "HSE06-D3(BJ)": -0.31, "rev-vdW-DF2": 0.32, "RPBE": 0.28}], "agreement": {"margin": 0.03, "all methods but RPBE": {"on_each_member's_sign": {"agree": 1, "disagree": 1}, "on_each_pair's_order": {"agree": 1, "disagree": 0}}, "all methods": {"on_each_member's_sign": {"agree": 1, "disagree": 1}, "on_each_pair's_order": {"agree": 1, "disagree": 0}}, "HSE06-D3(BJ) against r²SCAN+rVV10": {"on_each_member's_sign": {"agree": 2, "disagree": 0}, "on_each_pair's_order": {"agree": 1, "disagree": 0}, "mean_difference": -0.265, "mean_absolute_difference_as_percent_of_the_mean_size": 71.6, "mean_absolute_difference_in_changes_between_members_as_percent_of_their_mean_size": 1.4}, "rev-vdW-DF2 against r²SCAN+rVV10": {"on_each_member's_sign": {"agree": 1, "disagree": 1}, "on_each_pair's_order": {"agree": 1, "disagree": 0}, "mean_difference": 0.295, "mean_absolute_difference_as_percent_of_the_mean_size": 79.7, "mean_absolute_difference_in_changes_between_members_as_percent_of_their_mean_size": 20.3}, "RPBE against r²SCAN+rVV10": {"on_each_member's_sign": {"agree": 1, "disagree": 1}, "on_each_pair's_order": {"agree": 1, "disagree": 0}, "mean_difference": 0.21, "mean_absolute_difference_as_percent_of_the_mean_size": 56.8, "mean_absolute_difference_in_changes_between_members_as_percent_of_their_mean_size": 32.4}}}, {"quantity": "the segregation energy from a deep layer to the lowest site in the second outermost layer of the atoms that it replaces, with any cover left in place, in eV", "methods_and_checks": ["Plane-wave PAW DFT on slabs in the DFT code, with no zero-point terms. The structures were relaxed with r²SCAN+rVV10, and any other method is a single point on those. This sort of step missed our check against measurements. Against 6 measured segregation enthalpies on Si(001) and Ge(001), r²SCAN+rVV10 was off by 0.29 eV on average (53% of their mean size), and too low in 4. On the same structures the error was 0.30 eV (53%) in HSE06-D3(BJ), 0.26 eV (47%) in rev-vdW-DF2, 0.28 eV (51%) in RPBE. Of 9 differences over 0.3 eV between those cases, r²SCAN+rVV10 had the right sign in 8, and was off by 0.39 eV (72%) on average. The references are all one laboratory's, from growth that may not have reached equilibrium, and no compound was checked. RPBE has no dispersion term, so can put a state that dispersion binds, as it does a large adsorbed molecule, far too high. The methods' agreement is therefore also counted without it. "], "members": [{"member": "(001)-c(4×4)β", "note": "Its own record lists a doubt. The program warned of one of its states in HSE06-D3(BJ).", "r²SCAN+rVV10": -0.01, "HSE06-D3(BJ)": -0.24, "rev-vdW-DF2": 0.17, "RPBE": 0.08}, {"member": "(110)", "note": "Its own record lists a doubt. The program warned of one of its states in HSE06-D3(BJ).", "r²SCAN+rVV10": -0.31, "HSE06-D3(BJ)": -0.54, "rev-vdW-DF2": -0.12, "RPBE": -0.11}], "agreement": {"margin": 0.03, "all methods but RPBE": {"on_each_member's_sign": {"agree": 1, "disagree": 1}, "on_each_pair's_order": {"agree": 1, "disagree": 0}}, "all methods": {"on_each_member's_sign": {"agree": 1, "disagree": 1}, "on_each_pair's_order": {"agree": 1, "disagree": 0}}, "HSE06-D3(BJ) against r²SCAN+rVV10": {"on_each_member's_sign": {"agree": 1, "disagree": 0, "too_close_to_tell": 1}, "on_each_pair's_order": {"agree": 1, "disagree": 0}, "mean_difference": -0.23, "mean_absolute_difference_as_percent_of_the_mean_size": 143.8, "mean_absolute_difference_in_changes_between_members_as_percent_of_their_mean_size": 0.0}, "rev-vdW-DF2 against r²SCAN+rVV10": {"on_each_member's_sign": {"agree": 1, "disagree": 0, "too_close_to_tell": 1}, "on_each_pair's_order": {"agree": 1, "disagree": 0}, "mean_difference": 0.185, "mean_absolute_difference_as_percent_of_the_mean_size": 115.6, "mean_absolute_difference_in_changes_between_members_as_percent_of_their_mean_size": 3.3}, "RPBE against r²SCAN+rVV10": {"on_each_member's_sign": {"agree": 1, "disagree": 0, "too_close_to_tell": 1}, "on_each_pair's_order": {"agree": 1, "disagree": 0}, "mean_difference": 0.145, "mean_absolute_difference_as_percent_of_the_mean_size": 90.6, "mean_absolute_difference_in_changes_between_members_as_percent_of_their_mean_size": 36.7}}}]}